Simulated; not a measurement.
{"molecule": "AsHBr", "what": "The cross section and rate for the ionisation of bromohydridoarsenic by electrons, with its polarisability, in the gas", "formula": "HAsBr", "about": "Each species is calculated as one molecule in vacuum, in its lowest form found. Molecules are chosen to fill series, and some have never been made.", "series": ["The ions of MHBr, in the gas", "The ions of AsBrX, in the gas", "The ions of AsHX, in the gas", "The ions of AsHₙBr, in the gas", "The ions of AsH₂₋ₙBrₙ, in the gas", "The ions of AsHBrₙ, in the gas"], "method": {"structure": "The lowest form found of the neutral, a doublet, from starts that the learned potential OrbMol-v2 proposed. It was relaxed in ωB97X-D3(BJ), in PySCF.", "cross_section": "The binary-encounter-Bethe (BEB) model of Kim and Rudd (Phys. Rev. A 50, 3954), a formula with no fitted constant, on the binding and kinetic energies of Hartree–Fock orbitals from PySCF 2.15.1. Those are in def2-TZVP. The level with the largest share (92%) of the orbital that ωB97X-D3(BJ)'s ion lacks is moved to ωB97M-V's vertical ionisation energy, as is any that lies above that, and the others keep Hartree–Fock's energies, which are often too deep. The rates depend strongly on those levels, so they're rougher than the peak. It's the total over all the ions that a collision gives, but leaves out excitation followed by autoionisation. Orbitals of like energies are listed together. Atoms beyond Ne have that basis uncontracted, and SBKJC core potentials, after Huo and Kim (Chem. Phys. Lett. 319, 576). Ionisation from those cores is left out.", "on_G₀W₀'s_levels": "The same sum, on ωB97X-D3(BJ)'s orbitals in that basis, with their binding energies from PySCF's G₀W₀ (density-fitted, by analytic continuation), and with no level moved. Each estimates a band of the photoelectron spectrum, without spin–orbit coupling, though beyond about 20 eV a real band often breaks up into satellites. Levels that DFT puts deeper than 40 eV only keep DFT's energies, and are marked so. A level's make-up is Löwdin's, in the free atoms' orbitals. Each spin has levels of its own, which only roughly stand for the ion's multiplets.", "dipole_and_polarisability": "ωB97M-V without its VV10 term, in PySCF, with all electrons in x2c-TZVPPall and diffuse functions. The polarisability is the electronic part alone, from the dipole in small static fields."}, "checks_against_measurements": ["On 13 measured peak cross sections of main-group molecules (etchants, CO2 and halides of Si, Ga, Ge and Sn), BEB on Hartree–Fock's levels is off by a mean of 1.54 Å² (20.6%), and it misses the limits that were set beforehand (20% in values, 50% in their differences, and 85% of those with the right sign). Its mean signed error is -9.8%, and its largest is 3.71 Å². Its differences between related molecules are 38% off, and 10 of the 11 that are clearly not zero have the right sign. On those 13, BEB on G₀W₀'s levels is off by 22.7%, and misses the limits too. On 7 more (alcohols, oxides of nitrogen and C2H2), which are too few to judge, the two are off by 12.5% and 20.6%, or 16.1% and 19.5% with a rough value for SiMe4.", "The rates, and the cross sections away from the peak, aren't checked.", "On 240 measured photoelectron bands up to 20 eV, of 50 small closed-shell molecules with no metal (matched in order), G₀W₀ is off by a mean of 0.24 eV (1.6%) and at most 1.0 eV, which passes the limit of 3% that was set beforehand. On 58 measured first bands of closed shells, many with heavy atoms, G₀W₀ is off by a mean of 0.15 eV (1.3%) and at most 0.5 eV, which passes the limit of 3% that was set beforehand. Radicals' aren't checked.", "On 16 measured polarisabilities (of hydrides, halides, three metallocenes and OsO4), ωB97M-V is off by a mean of 0.31 Å³ (3.6%), which passes the limit of 6% that was set beforehand, as do its trends. It had no case like this one, so this counts as unchecked."], "vertical_ionisation_energy_eV": {"ωB97M-V": 8.84, "PBE0-D3(BJ)": 8.89, "r²SCAN-D4": 8.93, "B2GP-PLYP-D3(BJ)": 8.78, "CCSD(T)": 8.77}, "Hartree–Fock_orbitals_[binding_eV,kinetic_eV,electrons]": [[9.5, 16.3, 1, "moved to the ionisation energy"], [10.5, 17.5, 1], [10.8, 18.0, 1], [11.5, 16.8, 1], [12.2, 16.3, 2], [12.5, 15.2, 1], [13.9, 15.3, 2], [20.6, 11.7, 1], [22.4, 11.7, 1], [28.3, 12.2, 2]], "BEB_cross_section_Å²": {"10 eV": 0.151, "12 eV": 0.647, "15 eV": 2.14, "20 eV": 4.36, "30 eV": 6.89, "50 eV": 8.43, "70 eV": 8.39, "100 eV": 7.73, "200 eV": 5.67, "500 eV": 3.12, "1000 eV": 1.84}, "its_peak": {"eV": 58, "Å²": 8.5}, "BEB_rate_coefficient_for_Maxwellian_electrons_m³_per_s": {"kT = 2 eV": {"value": 3.7e-16, "with_the_methods'_highest_and_lowest_ionisation_energies": [3.6e-16, 3.8e-16]}, "kT = 3 eV": {"value": 2.7e-15, "with_the_methods'_highest_and_lowest_ionisation_energies": [2.7e-15, 2.8e-15]}, "kT = 5 eV": {"value": 1.6e-14, "with_the_methods'_highest_and_lowest_ionisation_energies": [1.6e-14, 1.6e-14]}, "kT = 10 eV": {"value": 7.2e-14, "with_the_methods'_highest_and_lowest_ionisation_energies": [7.2e-14, 7.2e-14]}}, "on_G₀W₀'s_levels": {"G₀W₀_levels_[binding_eV,kinetic_eV,electrons,make-up]": [[8.9, 16.0, 1, "74% As 4p, 25% Br 4p"], [10.4, 18.2, 2, "64% Br 4p"], [11.1, 16.6, 1, "90% Br 4p"], [11.8, 15.9, 2, "67% Br 4p, 28% As 4p"], [12.0, 16.1, 1, "55% Br 4p, 33% As 4p"], [13.2, 15.6, 1, "38% Br 4p, 34% As 4p"], [13.4, 15.5, 1, "37% As 4p, 35% Br 4p"], [19.1, 11.9, 1, "60% As 4s"], [20.0, 11.9, 1, "63% As 4s"], [24.6, 12.3, 2, "81% Br 4s"]], "BEB_cross_section_Å²": {"10 eV": 0.135, "12 eV": 0.729, "15 eV": 2.41, "20 eV": 4.72, "30 eV": 7.46, "50 eV": 9.02, "70 eV": 8.94, "100 eV": 8.2, "200 eV": 5.98, "500 eV": 3.28, "1000 eV": 1.93}, "its_peak": {"eV": 56, "Å²": 9.08}, "BEB_rate_coefficient_for_Maxwellian_electrons_m³_per_s": {"kT = 2 eV": 4.1e-16, "kT = 3 eV": 3e-15, "kT = 5 eV": 1.7e-14, "kT = 10 eV": 7.8e-14}, "agreement": "Its first level, at 8.94 eV, is 1% above ωB97M-V's vertical ionisation energy without its spin–orbit shift. Its peak is 7% above that on Hartree–Fock's levels, and its rate at kT = 3 eV is 10% above theirs."}, "in_ωB97M-V": {"dipole_moment_D": 1.5, "mean_polarisability_Å³": 8.19}, "atoms_in_ωB97X-D3(BJ)_Å": "As 0.000 0.000 0.000; H -0.069 0.284 1.494; Br 1.908 -1.284 0.178", "run_times": ["ωB97X-D3(BJ) relaxations of a neutral species, with its vibrations, and its single points in four functionals and with spin–orbit coupling, and its ions at that structure, its Hartree–Fock orbitals and its dipole in small fields, in PySCF (3 atoms): 199 s on 4 vCPUs (AMD EPYC).", "ωB97X-D3(BJ) single points of a neutral and its cation, with the neutral's Hartree–Fock orbitals and G0W0 levels, in PySCF (3 atoms): 30 s on 4 vCPUs (AMD EPYC)."]}